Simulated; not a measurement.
{"formula": "Na4PbSi2Te6", "space_group": "C2", "property": "effective masses", "method": {"name": "r²SCAN+rVV10 without spin–orbit coupling or phonons, as the bare bands' conductivity masses, averaged over each edge's carriers at 300 K", "program": "The DFT code and BoltzTraP2 26.3.1", "known_error": "Without spin–orbit coupling, masses in compounds of Tl, Pb, Bi, Po or At can be far off, and in our tests on two lead chalcogenides were about four times the measured ones or more."}, "notes": ["A carrier's mass is the harmonic mean over directions.", "The distance to the next band is the least at one k-point, among the states within 0.1 eV of the edge.", "Spin–orbit coupling on its heavy atoms can change the masses markedly.", "Coordinates of k are in the reciprocal axes of the conventional cell.", "The remaining notes are on the crystal's structure and ground state.", "Without spin–orbit coupling, the gap in r²SCAN+rVV10 of a compound of Pb, Bi or Po can be far wider than the real one, as it is in PbTe and Bi₂Te₃.", "With spin–orbit coupling a gap in r²SCAN+rVV10 is usually too narrow, so it needn't be nearer the real one than the gap without."], "values": {"electron_mass_mₑ": 0.48, "electron_masses_by_direction_mₑ": {"along b": 0.37, "at 10° from a": 0.4, "at 10° from the normal to the ab plane": 0.9}, "electron_density_of_states_mass_mₑ": 0.77, "effective_density_of_conduction_states_at_300_K_per_cm3": 1.7e+19, "conduction_bottom_at": "near k = (0.63, 0, 0)", "distance_to_the_next_conduction_band_eV": 0.39, "hole_mass_mₑ": 1.1, "hole_masses_by_direction_mₑ": {"at 17° from [101]": 0.64, "along b": 1.2, "at 11° from [10−1]": 2.5}, "hole_density_of_states_mass_mₑ": 3.0, "effective_density_of_valence_states_at_300_K_per_cm3": 1.3e+20, "valence_top_at": "near k = (0.19, 0.18, 0.33)", "distance_to_the_next_valence_band_eV": 0.37}, "structure": {"cell": {"a": 7.589, "b": 13.13, "c": 8.365, "beta": 107.63}, "sites": [["Na", "2a", 0, 0, 0], ["Na", "2a", 0, 0.3248, 0], ["Na", "2a", 0, 0.6605, 0], ["Na", "2b", 0, 0.4945, 0.5], ["Pb", "2b", 0, 0.1623, 0.5], ["Si", "4c", 0.0482, 0.8285, 0.6473], ["Te", "4c", 0.2344, 0.8297, 0.2562], ["Te", "4c", 0.2359, 0.6696, 0.7431], ["Te", "4c", 0.2411, 0.9852, 0.746]], "relaxed_in": "r²SCAN+rVV10", "starting_structure": "a guess, made by putting other elements into another crystal's structure, and relaxing or resizing it with learned potentials"}, "ground_state": {"method": "r²SCAN+rVV10", "program": "dft", "energy_above_hull_meV_per_atom": 0, "magnetic_order": "none"}, "run_times": {"this_property": ["r²SCAN+rVV10 single point with band energies, 5 runs (13 atoms, 3×3×3 k-mesh): from 8 s (bands at 52 k-points) to 47 s (bands at 320 k-points) on 16 vCPUs, summing to 2.7 min.", "r²SCAN+rVV10 single point with band energies (13 atoms, 3×3×3 k-mesh, bands at 1 k-point): 17 s on 4 vCPUs (Intel Xeon).", "BoltzTraP2, band interpolation and Boltzmann transport (13 atoms, 5 bands, 545 irreducible k-points): 4 s on 4 vCPUs (Intel Xeon).", "Together these used 44 vCPU-minutes."]}}